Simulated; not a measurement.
{"formula": "Na2Ca3BiO6", "space_group": "C2/m", "property": "orbital make-up of the electronic states", "method": {"name": "r²SCAN, with Löwdin's projections of the states", "program": "our DFT code", "known_error": "In our tests on 61 crystals, our DFT code and VASP agreed within 0.05 eV on a centre and 1 point on a share nine times in ten, but another choice of orbitals often changes a share by 10 to 60% of itself, and typically moves a centre by 0.1 eV, or by 0.3 for an early metal's d and 0.7 for a metal's p."}, "notes": ["Our DFT code projects the states on free atoms' orbitals, made orthogonal by Löwdin's method, and our own script averages over energy, so counts and shares are approximate.", "A shell's centre is the mean energy of the middle 80% of its filled states, over all its element's atoms, and its marks are the means around their 10% and 90% points. Its count includes its share of the bonds, so a formally empty shell has one too.", "What a shell has below the lowest energy that is counted, as in the 2s bands of N, O and F, is left out, so its count can be short.", "Energies are from the valence-band top, and states are counted down to −12 eV, or −17 for Bi 6s. A shell may have gaps between its marks, so its centre is a mean and needn't be a level. Weight in a distant band can pull a mark far out, and the centre too.", "The shares of the highest filled and the lowest empty state are means over any states that are degenerate with them. Those within 0.3 eV can differ, since a flatter band nearby can outweigh that state.", "The rest of the states lies in shells that aren't named, such as most elements' outer s, or in no orbital, as between the atoms. Most metals' empty p shells aren't projected on, so their neighbours' counts and shares take in part of that weight.", "The empty d shell of Ca is projected on for the shares, and not for the counts.", "The d shell of Ca is wide enough to take in part of the neighbours' states, so its weight in the filled states can be too high.", "These states are calculated without spin–orbit coupling, which would split Bi 6p.", "The remaining notes are on the crystal's structure and ground state.", "r²SCAN can choose the wrong magnetic order, or give one to a crystal that really has none."], "caution": "The crystal's structure or ground state is in some doubt; see the notes after the results.", "values": {"filled_shells": {"Bi 6s": {"electrons_per_atom": 1.5, "centre_eV": -9.1, "lower_mark_eV": -9.8, "upper_mark_eV": -2.1}, "Bi 6p": {"electrons_per_atom": 1.4, "centre_eV": -4.11, "lower_mark_eV": -4.4, "upper_mark_eV": -3.8}, "O 2p": {"electrons_per_atom": 5.2, "centre_eV": -2.34, "lower_mark_eV": -4.0, "upper_mark_eV": -1.6}}, "shares_within_0.3_eV_of_the_valence_band_top_percent": {"O 2p": 67, "Bi 6s": 21, "Ca 3d": 7, "the rest": 5}, "shares_within_0.3_eV_of_the_conduction_band_bottom_percent": {"O 2p": 66, "Bi 6s": 22, "Ca 3d": 7, "the rest": 5}, "shares_of_the_highest_filled_state_percent": {"O 2p": 67, "Bi 6s": 22, "Ca 3d": 7, "the rest": 4}, "shares_of_the_lowest_empty_state_percent": {"O 2p": 66, "Bi 6s": 19, "Ca 3d": 5, "the rest": 11}}, "structure": {"cell": {"a": 5.891, "b": 10.172, "c": 5.788, "beta": 109.79}, "sites": [["Na", "4g", 0, 0.1659, 0], ["Ca", "2c", 0, 0, 0.5], ["Ca", "4h", 0, 0.3283, 0.5], ["Bi", "2b", 0, 0.5, 0], ["O", "4i", 0.2735, 0, 0.2524], ["O", "8j", 0.2425, 0.343, 0.2563]], "relaxed_in": "r²SCAN", "starting_structure": "a calculated one from the Alexandria database"}, "ground_state": {"method": "r²SCAN", "program": "our DFT code", "energy_above_hull_meV_per_atom": 51, "magnetic_order": "antiferromagnetic"}, "notes_on_the_results": {"notes": ["The remaining notes are on the crystal's structure and ground state.", "Each spin is spread over several atoms or lies between them. The spin density's absolute value adds up to 1.02 μB per formula unit, and the moments within atomic spheres, without their signs, to 0.80. The state that counts as parallel spins has a net moment of 0.95 μB per formula unit.", "In r²SCAN, a gap as narrow as this crystal's is often half the real one, or less.", "By the formula's charges, its Bi has a partly filled s shell, so in the real crystal those ions may split into two valences, and have no moments. In our tests the lowest forms of BaBiO₃, SrBiO₃ and BiO₂ had two Bi sites and no moments."]}, "run_times": {"this_property": ["Our DFT code, r²SCAN single point with density of states, 2 runs (24 atoms, 108 k-points, 605-point k-mesh for the density of states, spin-polarised): 2.0 to 2.2 min each on 16 vCPUs (Intel Xeon).", "Of these, the runs added for the analysis of the shells (methods run: r²SCAN) used 36 vCPU-minutes.", "A calculation may also rest on runs that weren't added for it."]}}